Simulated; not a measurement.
{"formula": "HfSnO4", "space_group": "I-4m2", "property": "Pockels effect", "method": {"name": "r²SCAN perturbation theory for χ⁽²⁾, the Raman tensors, the Born charges and the vibrations at Γ, in a clamped cell at 0 K and at low optical frequency", "program": "The DFT code, with our own scripts for combining those by Veithen, Gonze and Ghosez's formula", "known_error": "In our tests on ten bulk crystals with gaps over 1.5 eV in r²SCAN, a main entry was typically 16% from the measured one and 0.6 to 1.3 times it, but three or four times off against films of AlN and GaN, and other entries were rougher."}, "notes": ["r is in Voigt's notation, with x, y and z along a, b and c. Symmetry gives the entries that aren't listed, and all change sign in the inverted crystal.", "Each largest value is over all polarisations of the light and directions of the field. The field's sense, which isn't given, is the one that makes r positive, and its parts' signs follow that.", "A field E changes the refractive index n by −n³rE/2.", "The values leave out spin–orbit coupling.", "The remaining notes are on the crystal's structure and ground state.", "The gap in r²SCAN is typically 20 to 30% too narrow, by our tests."], "structure": {"cell": {"a": 3.962, "c": 10.615}, "sites": [["Hf", "2a", 0, 0, 0], ["Sn", "2c", 0, 0.5, 0.25], ["O", "4e", 0, 0, 0.202], ["O", "4f", 0, 0.5, 0.0521]], "relaxed_in": "r²SCAN", "starting_structure": "a calculated one from the Alexandria database"}, "values": {"largest_r_pm_per_V": 2.35, "largest_n3r_pm_per_V": 17.6, "largest_n3r_over_the_permittivity_along_the_field_pm_per_V": 1.72, "of_the_largest_r": {"light_polarised": "at θ = 48° from z and φ = 0° from x", "field": "at θ = 72° from z and φ = 0° from x", "electrons_part_pm_per_V": 0.03, "ions_part_pm_per_V": 2.32, "clamped_permittivity_along_the_field": 10.2, "vibrations_that_give_most": [{"frequency_cm-1": 539, "part_pm_per_V": 1.6, "kinetic_energy": "93% on O"}, {"frequency_cm-1": 132, "part_pm_per_V": 0.34, "kinetic_energy": "47% on Sn, 38% on Hf and 15% on O"}, {"frequency_cm-1": 401, "part_pm_per_V": 0.26, "kinetic_energy": "81% on O and 15% on Sn"}]}, "r_pm_per_V": {"r51": 2.25, "r13": 1.32}, "electrons_parts_pm_per_V": {"r51": 0.03, "r13": 0.03}, "ions_parts_pm_per_V": {"r51": 2.22, "r13": 1.29}, "refractive_indices_for_light_polarised": {"across c": 1.948, "along c": 1.962}}, "ground_state": {"method": "r²SCAN", "program": "dft", "energy_above_hull_meV_per_atom": 75, "magnetic_order": "none"}, "notes_on_the_results": {"notes": ["The electrons' response keeps r²SCAN's own gap, which is about 3.8 eV on its k-mesh, though a mesh can miss the band edges. The cell is clamped, as above its acoustic resonances, so the part that a piezoelectric strain adds is left out.", "The product n³r is largest for about the same light and field as r.", "The ratio of n³r to the clamped permittivity along the field is largest for about the same light and field as r.", "The remaining notes are on the crystal's structure and ground state.", "Another structure of this formula, one from Alexandria in space group I4_1md, lies 26 meV per atom below the crystal."]}, "run_times": {"this_property": ["r²SCAN DFPT Raman tensors and χ⁽²⁾ with their ground state (6 atoms, 4×4×4 k-mesh, 6×6×6 k-mesh for the density and further k-points of its own for the field's response): 20 s on 16 vCPUs (AMD EPYC).", "r²SCAN DFPT Γ-point phonons, permittivity and Born charges with their ground state (6 atoms, 128 k-points, further k-points of its own for the field's response): 40 s on 4 vCPUs (AMD EPYC).", "Together these used 8.0 vCPU-minutes."]}}